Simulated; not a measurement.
{"formula": "Li2(N2H4)(BH4)2", "space_group": "P2_12_12_1", "property": "orbital make-up of the electronic states", "method": {"name": "r²SCAN+rVV10, with Löwdin's projections of the states", "program": "our DFT code", "known_error": "In our tests on 61 crystals, our DFT code and VASP agreed within 0.05 eV on a centre and 1 point on a share nine times in ten, but another choice of orbitals often changes a share by 10 to 60% of itself, and typically moves a centre by 0.1 eV, or by 0.3 for an early metal's d and 0.7 for a metal's p."}, "notes": ["Our DFT code projects the states on free atoms' orbitals, made orthogonal by Löwdin's method, and our own script averages over energy, so counts and shares are approximate.", "A shell's centre is the mean energy of the middle 80% of its filled states, over all its element's atoms, and its marks are the means around their 10% and 90% points. Its count includes its share of the bonds, so a formally empty shell has one too.", "What a shell has below the lowest energy that is counted, as in the 2s bands of N, O and F, is left out, so its count can be short.", "Energies are from the valence-band top, and states are counted down to −12 eV. A shell may have gaps between its marks, so its centre is a mean and needn't be a level. Weight in a distant band can pull a mark far out, and the centre too.", "The shares of the highest filled and the lowest empty state are means over any states that are degenerate with them. Those within 0.3 eV can differ, since a flatter band nearby can outweigh that state.", "The remaining notes are on the crystal's structure and ground state.", "The gap in r²SCAN+rVV10 is typically 20 to 30% too narrow, by our tests."], "caution": "Some of these results are doubtful; see the notes after them.", "structure": {"cell": {"a": 6.72, "b": 7.398, "c": 11.429}, "sites": [["Li", "4a", 0.2505, 0.0928, 0.2324], ["Li", "4a", 0.2384, 0.5822, 0.2572], ["B", "4a", -0.005, 0.9394, 0.8905], ["B", "4a", 0.0038, 0.8449, 0.2798], ["N", "4a", 0.0854, 0.963, 0.584], ["N", "4a", 0.1154, 0.392, 0.9125], ["H", "4a", -0.0073, 0.0445, 0.8072], ["H", "4a", 0.0068, 0.9869, 0.3345], ["H", "4a", 0.0241, 0.0216, 0.9808], ["H", "4a", -0.0006, 0.7211, 0.3502], ["H", "4a", 0.0718, 0.0998, 0.592], ["H", "4a", 0.1009, 0.2561, 0.9244], ["H", "4a", 0.1657, 0.3624, 0.6013], ["H", "4a", 0.1405, 0.3388, 0.285], ["H", "4a", 0.1442, 0.9441, 0.5027], ["H", "4a", 0.1502, 0.8339, 0.2172], ["H", "4a", 0.1253, 0.8253, 0.878], ["H", "4a", 0.195, 0.4396, 0.9821]], "relaxed_in": "r²SCAN+rVV10", "starting_structure": "a measured one from the Crystallography Open Database"}, "values": {"filled_shells": {"B 2p": {"electrons_per_atom": 2.9, "centre_eV": -1.5, "lower_mark_eV": -2.5, "upper_mark_eV": -0.7}, "N 2p": {"electrons_per_atom": 3.9, "centre_eV": -3.8, "lower_mark_eV": -6.8, "upper_mark_eV": -0.1}, "H 1s": {"electrons_per_atom": 0.8, "centre_eV": -3.2, "lower_mark_eV": -7.2, "upper_mark_eV": -0.8}}, "shares_within_0.3_eV_of_the_valence_band_top_percent": {"N 2p": 71, "H 1s": 13, "B 2p": 6, "the rest": 10}, "shares_within_0.3_eV_of_the_conduction_band_bottom_percent": {"H 1s": 30, "B 2p": 16, "N 2p": 5, "the rest": 50}, "shares_of_the_highest_filled_state_percent": {"N 2p": 69, "H 1s": 14, "B 2p": 8, "the rest": 9}, "shares_of_the_lowest_empty_state_percent": {"H 1s": 30, "B 2p": 20, "N 2p": 2, "the rest": 48}}, "ground_state": {"method": "r²SCAN+rVV10", "program": "our DFT code", "energy_above_hull_meV_per_atom": 121, "magnetic_order": "none"}, "notes_on_the_results": {"notes": ["The rest of the states lies in shells that aren't named, such as most elements' outer s, or in no orbital, as between the atoms. At the conduction-band bottom it is so large that the named shells are a poor description. Most metals' empty p shells aren't projected on, so their neighbours' counts and shares take in part of that weight.", "The remaining notes are on the crystal's structure and ground state.", "The crystal's relaxation moved far from the starting structure.", "Its volume ends 10% smaller than in the measured structure from which it began. The calculation leaves out thermal and zero-point expansion."]}, "run_times": {"this_property": ["Our DFT code, r²SCAN+rVV10 single point with density of states (72 atoms, 48 k-points, 360-point k-mesh for the density of states): 1.8 min on 16 vCPUs (AMD EPYC)."]}}